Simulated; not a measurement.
{"formula": "Na2Ga2GeS6", "space_group": "Fdd2", "property": "relaxed structure and ground state", "method": {"name": "r²SCAN+D4", "program": "dft", "in_general": "The crystal is relaxed with density functional theory in a plane-wave PAW code, using r²SCAN+D4, with spin. That is r²SCAN, a meta-GGA functional, with the D4 correction for dispersion forces. DFT starts from a learned potential's guess (PET-MAD or PET-OMat) where that lies near the starting structure, and from the starting structure too where the guess goes far. A few collinear magnetic orders are tried wherever a moment survives, and the relaxation keeps the starting symmetry unless such an order lowers it. All this is at 0 K, for perfectly ordered crystals, without zero-point energy, spin–orbit coupling or a Hubbard U. D4 adds an attraction between pairs of atoms, whose strength goes by their elements, their numbers of neighbours and their estimated charges, and a term for triples. For many elements the pairs' strength can change abruptly with the number of neighbours, which put steps of up to 40 meV per atom in the energies of their measured crystals as we scaled the cells. Such steps turned up with Be, Na, Mg, K, Ca, Cr, Mn, Fe, Co, Ni, Rb, Sr, Tc, Ru, Pd, In, Sn, Cs, Ba, Eu, Re, Os, Tl and Pb, though seldom with some of them. Smaller ones, of up to about 7 meV per atom, also turned up with some of the other elements, most often Mo and W."}, "notes": ["The dispersion term of r²SCAN+D4 can change abruptly with an atom's number of neighbours. As we scaled measured crystals' cells, this put steps of up to 18 meV per atom in the energies of some with Na. We didn't check this crystal or its elements' references for such a step. One could make its cell and energy wrong."], "structure": {"cell": {"a": 12.582, "b": 22.486, "c": 7.223}, "sites": [["Na", "16b", 0.082, 0.2044, 0], ["Ga", "16b", 0.1101, 0.1168, 0.5398], ["Ge", "8a", 0, 0, 0.2507], ["S", "16b", 0.049, 0.424, 0.5772], ["S", "16b", 0.0626, 0.3605, 0.0733], ["S", "16b", 0.1108, 0.2726, 0.676]], "relaxed_in": "r²SCAN+D4", "starting_structure": "a measured one from the Crystallography Open Database", "before_relaxation": {"space_group": "Fdd2", "cell": {"a": 12.405, "b": 22.73, "c": 7.274}, "sites": [["Na", "16b", 0.0814, 0.2052, 0], ["Ga", "16b", 0.1151, 0.1153, 0.5307], ["Ge", "8a", 0, 0, 0.259], ["S", "16b", 0.0478, 0.4241, 0.5792], ["S", "16b", 0.0608, 0.3635, 0.0667], ["S", "16b", 0.1069, 0.2725, 0.6837]]}}, "values": {"volume_Å3_per_atom": 23.22, "density_g_per_cm3": 2.93, "formation_energy_eV_per_atom": -0.974, "band_gap_eV": 3.29, "least_direct_gap_eV": 3.29, "magnetic_order": "none"}, "measured": ["Measured at an unlisted temperature: a = 12.405 Å, b = 22.730 Å and c = 7.274 Å (Yohannan and Vidyasagar, Journal of Solid State Chemistry, 2016; COD 1561497). The relaxed volume is 0.4% smaller. In the measured cell, the relaxed fractional coordinates put every atom within 0.10 Å of its measured place."], "notes_on_the_results": {"notes": ["Relaxed Na₂Ga₂GeS₆: space group Fdd2, 22 atoms in the primitive cell, 23.22 Å³ per atom, 2.93 g/cm³", "Neighbours: Na has 6 S (4 at 2.79 to 2.88 and 2 at 3.37 to 3.56 Å) [1 more S at 3.87 Å]. Ga has 4 S at 2.24 to 2.31 Å [GaS₄ tetrahedron, angles 101 to 115°]. Ge has 4 S (2 at 2.21 and 2 at 2.22 Å) [GeS₄ tetrahedron]. S1 has 1 Ge at 2.21 Å, 1 Ga at 2.31 Å (Ge–S–Ga 101°) and 2 Na at 2.88 and 3.37 Å. S2 has 2 Ga at 2.24 and 2.27 Å (108° apart) and 2 Na at 2.80 and 3.56 Å. S3 has 1 Ge at 2.22 Å, 1 Ga at 2.30 Å (Ge–S–Ga 107°) and 2 Na at 2.79 and 2.82 Å. The shortest Ga–Ge distance is 3.49 Å, Ga–Ga 3.65 Å and Na–Ga 3.84 Å.", "Formation energy: −0.974 eV per atom, from bcc Na (space group Im-3m), α-Ga (space group Cmce), Ge (space group Fd-3m) and orthorhombic S₈ (space group Fddd).", "Magnetism: no moments survive from a start with parallel spins.", "Band gap (r²SCAN+D4): 3.29 eV, direct, at Γ. The conduction bands are as low at a point near k = (0, 0, 0.42), to within 0.01 eV. Here k is in the reciprocal axes of the conventional cell."]}, "run_times": {"this_calculation": ["r²SCAN+D4 single point, 2 runs (22 atoms): 23 s (75 k-points) and 27 s (21 k-points, spin-polarised) on 4 vCPUs (AMD EPYC).", "r²SCAN+D4 relaxation (22 atoms, 21 k-points, 5 steps): 8 s on 16 vCPUs (AMD EPYC).", "r²SCAN+D4 single point with band energies (22 atoms, 20 k-points, bands at 28 k-points): 9 s on 16 vCPUs (AMD EPYC).", "r²SCAN+D4 single point with band energies (22 atoms, 20 k-points, bands at 11 k-points): 15 s on 4 vCPUs (AMD EPYC).", "Together these used 8.9 vCPU-minutes."]}}